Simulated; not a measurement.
{"formula": "Tl2CdGeTe4", "space_group": "I-42m", "property": "surface energy and band edges", "of": {"face": "(1 1 0)", "termination": "half a plane of Tl, with Te at 0.91 Å beneath it as cut"}, "method": {"name": "r²SCAN+rVV10 on a slab, with HSE06 for the band edges that are marked so", "program": "dft", "known_error": "In our tests on ten faces, ionisation energies were on average 0.4 eV off in HSE06 and 0.8 in r²SCAN, and up to 1.1 and 1.7 too low (MgO), and seven faces' affinities 0.3 and 0.4 eV off on average, and up to 0.9 and 1.2; the surface energy is untested."}, "notes": ["The cut leaves half of one plane on each side, and a face that ends in a whole plane can have very different values.", "The slab is bare and stoichiometric. A learned potential (PET-OMat) chose its cut and starting positions, from which r²SCAN+rVV10 relaxed it, with its middle held. A reconstruction may have been missed."], "caution": "The crystal's structure or ground state is in some doubt; see the notes after the results.", "values": {"surface_energy_J_per_m2": 0.31, "ionisation_energy_eV": 4.3, "electron_affinity_eV": 3.84, "ionisation_energy_hse06_eV": 4.35, "electron_affinity_hse06_eV": 3.64, "gap_at_face_eV": 0.46, "tensile_surface_stress_averaged_over_directions_N_per_m": 0.2, "outer_atoms_move_out_from_slab_middle_A": {"Tl": -0.38}}, "structure": {"cell": {"a": 8.443, "c": 7.102}, "sites": [["Tl", "4c", 0, 0.5, 0], ["Cd", "2a", 0, 0, 0], ["Ge", "2b", 0, 0, 0.5], ["Te", "8i", 0.174, 0.174, 0.2753]], "relaxed_in": "r²SCAN+rVV10", "starting_structure": "a measured one from the Crystallography Open Database", "slab": {"atoms": 32, "thickness_A": 23.9, "surface_cell": {"a": 6.95, "b": 6.95, "gamma": 118.5}}}, "ground_state": {"method": "r²SCAN+rVV10", "program": "dft", "energy_above_hull_meV_per_atom": 0, "magnetic_order": "none"}, "notes_on_the_results": {"notes": ["The cut breaks 18.9 Tl–Te (3.50 to 3.68 Å) bonds per nm², besides 4.7 Tl–Tl (3.55 Å) contacts, for the two new faces together.", "The values leave out spin–orbit coupling, which takes the crystal's gap from 0.46 to 0.39 eV, and can move both band edges.", "The remaining notes are on the crystal's structure and ground state.", "In r²SCAN+rVV10, a gap as narrow as this crystal's is often half the real one, or less."]}, "run_times": {"this_property": ["The learned potential PET-OMat, first guess at the structure, which DFT may not use (8 atoms): 10 s on 4 vCPUs (Intel Xeon).", "The learned potential PET-OMat, screening and relaxations of candidate slabs, 4 runs (at most 128 atoms): from 50 s (1 face) to 6.2 min (12 faces) on 16 vCPUs, summing to 9.8 min.", "r²SCAN+rVV10 relaxation in a fixed cell (24 atoms, 16 k-points, cell with vacuum, 4 steps): 2.4 min on 4 vCPUs (Intel Xeon 6975P-C).", "r²SCAN+rVV10 relaxation in a fixed cell, 5 runs (cell with vacuum): from 26 s (24 atoms, 12 k-points, 4 steps) to 1.9 min (48 atoms, 8 k-points, 7 steps) on 16 vCPUs, summing to 4.8 min.", "r²SCAN+rVV10 single point, 11 runs: from 20 s (32 atoms, 6 k-points, cell with vacuum) to 3.4 min (48 atoms, 40 k-points, cell with vacuum) on 16 vCPUs, summing to 13 min.", "r²SCAN+rVV10 single point, 9 runs: from 20 s (8 atoms, 128 k-points) to 17 min (48 atoms, 12 k-points, cell with vacuum) on 4 vCPUs, summing to 26 min.", "r²SCAN+rVV10 single point (48 atoms, 32 k-points, cell with vacuum): 7 s on one H100 GPU.", "r²SCAN+rVV10 single point with band energies, 3 runs (cell with vacuum): from 62 s (32 atoms, 25 k-points, bands at 20 k-points) to 2.3 min (48 atoms, 15 k-points, bands at 17 k-points) on 16 vCPUs (AMD EPYC), summing to 4.4 min.", "r²SCAN+rVV10 single point with band energies, 2 runs (8 atoms, bands at 1 k-point): 8 s (4×4×4 k-mesh) and 18 s (5×5×5 k-mesh) on 4 vCPUs.", "HSE06 single point with band energies (8 atoms, 4×4×4 k-mesh, bands at 5 k-points): 81 s on 16 vCPUs (AMD EPYC).", "HSE06 single point, 3 runs (cell with vacuum): from 90 s (24 atoms, 6 k-points) to 2.1 min (32 atoms, 6 k-points) on 16 vCPUs, summing to 5.2 min.", "Together these used 12 vCPU-hours and 7 s of an H100.", "These runs were for 5 cuts of its faces together."]}}